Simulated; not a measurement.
{"formula": "BaSrGe", "space_group": "P4/nmm", "property": "Bader charges", "method": {"name": "r²SCAN, with Bader's analysis of the density", "program": "our DFT code", "known_error": "In our tests on over 100 crystals, our DFT code's and VASP's mean charges of an element differed by 0.01 e in the median, and by about 0.3 e at most, in perchlorates, where our DFT code's match a calculation with all the electrons."}, "notes": ["A Bader charge is not an oxidation state: in a salt it's usually smaller, and in an alloy it also counts how the atoms share the space.", "Our own script averages the atoms' charges, and gives any maximum of the density on a bond between two like atoms of a non-metal or metalloid to those atoms."], "caution": "The crystal's structure or ground state is in some doubt; see the notes after the results.", "structure": {"origin_choice": 2, "cell": {"a": 5.279, "c": 8.106}, "sites": [["Ba", "2c", 0.25, 0.25, 0.3736], ["Sr", "2a", 0.75, 0.25, 0], ["Ge", "2c", 0.25, 0.25, 0.7723]], "relaxed_in": "r²SCAN", "starting_structure": "a calculated one, made by putting other elements into a structure from the Materials Project or the Crystallography Open Database and relaxing it with the learned potential PET-OMat"}, "values": {"mean_charges_e": {"Ba": 1.14, "Sr": 1.22, "Ge": -2.36}, "mean_basin_volumes_Å3": {"Ba": 35.4, "Sr": 22.5, "Ge": 55.0}}, "ground_state": {"method": "r²SCAN", "program": "our DFT code", "energy_above_hull_meV_per_atom": 35, "magnetic_order": "none"}, "notes_on_the_results": {"notes": ["The remaining notes are on the crystal's structure and ground state.", "The crystal lies 35 meV per atom above another structure of this formula, one built by analogy with a form of BaCaGe, in space group Pnma.", "In r²SCAN, a gap as narrow as this crystal's is often half the real one, or less."]}, "run_times": {"this_property": ["Our DFT code, r²SCAN single point with Bader charges (6 atoms, 384 k-points): 14 s on 4 vCPUs (AMD EPYC)."]}}